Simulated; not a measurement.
{"formula": "Ta4W3Fe", "space_group": "Pmmm", "property": "surface energy and work function", "of": {"face": "(0 1 0)", "terminations": ["Ta2W2, with Ta2WFe at 2.26 Å beneath it as cut", "Ta2WFe, with Ta2W2 at 2.26 Å beneath it as cut"]}, "method": {"name": "r²SCAN on a slab", "program": "dft", "known_error": "In our r²SCAN tests on four faces of Fe and Ni, work functions were 0.25 to 1.0 eV too low, and Fe's mean surface energy matched measurement; other magnets' are untested."}, "notes": ["The slab was started in the crystal's magnetic order, and no other was tried at the face.", "The surface stress is rough: in our test on one face of a metal, it went from 0.8 to 1.9 N/m with the mesh and the thickness.", "The moments are sizes, for each element's outermost atoms, however deep those lie. Each is within a sphere whose radius is about 0.4 of its atom's shortest bond, so a change in that bond at the face changes the value by that alone.", "The slab's two sides differ, so its energy and stress are their means, and any pair of numbers is in the order of the terminations.", "The slab is bare and stoichiometric. A learned potential (PET-OMat) chose its cut and starting positions, from which r²SCAN relaxed it, with its middle held. A reconstruction may have been missed, and no other thickness was tried.", "The values leave out spin–orbit coupling.", "The remaining notes are on the crystal's structure and ground state.", "r²SCAN puts the magnetic metals Cr, Fe and Co too low in energy beside many of their compounds, so one that has been made can seem unstable, most of all where that element is among its competing phases.", "r²SCAN can give a metal moments that are too large, or that the real one lacks, and can choose the wrong order."], "values": {"mean_surface_energy_J_per_m2": 2.98, "work_function_eV": [4.89, 4.62], "mean_tensile_surface_stress_averaged_over_directions_N_per_m": 3.6, "outer_atoms_move_out_from_slab_middle_A": [{"Ta": -0.07, "W": -0.02}, {"Ta": -0.02, "W": 0.0, "Fe": -0.18}], "moment_within_spheres_of_topmost_atoms_μB": [{"Fe": 1.88}, {"Fe": 2.49}], "their_moment_within_spheres_in_the_crystal_μB": [{"Fe": 1.59}, {"Fe": 1.59}]}, "structure": {"cell": {"a": 3.209, "b": 4.514, "c": 8.974}, "sites": [["Ta", "1a", 0, 0, 0], ["Ta", "1c", 0, 0, 0.5], ["Ta", "2r", 0, 0.5, 0.2578], ["W", "1f", 0.5, 0.5, 0], ["W", "2s", 0.5, 0, 0.2544], ["Fe", "1h", 0.5, 0.5, 0.5]], "relaxed_in": "r²SCAN", "starting_structure": "a calculated one from the Alexandria database", "slab": {"atoms": 48, "thickness_A": 13.5, "surface_cell": {"a": 3.21, "b": 17.95, "gamma": 90.0}}}, "ground_state": {"method": "r²SCAN", "program": "dft", "energy_above_hull_meV_per_atom": 42, "magnetic_order": "antiferromagnetic"}, "notes_on_the_results": {"notes": ["The cut breaks 20.8 Ta–W (2.77 Å), 13.9 Ta–Ta (3.13 to 3.23 Å), 6.9 Ta–Fe (2.77 Å), 6.9 W–Fe (3.15 Å) and 6.9 W–W (3.21 Å) bonds per nm², for the two new faces together."]}, "run_times": {"this_property": ["The learned potential PET-OMat, first guess at the structure, which DFT may not use (16 atoms): 9 s on 4 vCPUs (Intel Xeon).", "The learned potential PET-OMat, screening and relaxations of candidate slabs, 3 runs (at most 96 atoms): from 33 s (1 face) to 2.2 min (12 faces) on 16 vCPUs, summing to 3.4 min.", "r²SCAN relaxation in a fixed cell, 4 runs (spin-polarised, cell with vacuum): from 35 s (16 atoms, 96 k-points, 5 steps) to 6.3 min (48 atoms, 24 k-points, 9 steps) on 16 vCPUs, summing to 17 min.", "r²SCAN single point, 7 runs (spin-polarised): from 52 s (16 atoms, 867 k-points) to 3.8 min (48 atoms, 68 k-points, cell with vacuum) on 16 vCPUs, summing to 15 min.", "Together these used 9.5 vCPU-hours.", "These runs were for 4 cuts of its faces together."]}}